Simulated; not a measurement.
{"formula": "NaLuSe2", "space_group": "R-3m", "property": "spin–orbit splittings at the band edges", "method": {"name": "r²SCAN with spin–orbit coupling", "program": "dft", "known_error": "In our tests on 11 semiconductors with no atom heavier than tellurium, r²SCAN's split-off energies were typically 5% under the measured ones (in Carrier and Wei, arXiv:cond-mat/0403409), while its gaps are usually too narrow, and its spin splittings have had only one test against measurement (Sakano et al., arXiv:1205.3005)."}, "notes": ["The bands, and so the gap, were made self-consistent with spin–orbit coupling, with no atom moved.", "The crystal has an inversion, which with time reversal keeps every level twofold, so no band's spins are split.", "Coordinates of k are in the reciprocal axes of the conventional cell.", "The remaining notes are on the crystal's structure and ground state.", "The gap in r²SCAN+rVV10 is typically 20 to 30% too narrow, by our tests."], "values": {"r²SCAN_gap_without_the_coupling_eV": 2.26, "r²SCAN_gap_with_the_coupling_eV": 2.1, "valence_top_at": "Γ", "conduction_bottom_at": "zone-boundary point k = (0, 0.5, 1)", "valence_split_off_energy_eV": 0.43, "valence_spin_splitting_meV": 0, "valence_spin_splitting_coefficient_α_eV_Å": 0, "conduction_spin_splitting_meV": 0, "conduction_spin_splitting_coefficient_α_eV_Å": 0}, "structure": {"cell": {"a": 4.028, "c": 20.588}, "sites": [["Na", "3a", 0, 0, 0], ["Lu", "3b", 0, 0, 0.5], ["Se", "6c", 0, 0, 0.2429]], "relaxed_in": "r²SCAN+rVV10", "starting_structure": "a calculated one, made by putting other elements into a structure from the Materials Project or the Crystallography Open Database and relaxing it with the learned potential PET-OMat"}, "ground_state": {"method": "r²SCAN+rVV10", "program": "dft", "energy_above_hull_meV_per_atom": 0, "magnetic_order": "none"}, "notes_on_the_results": {"notes": ["Without the coupling, the valence edge at Γ has three levels within 239 meV. With it, the second pair of levels there lies 146 meV lower than the first, and the third 554 meV lower. That fits one threefold level which the crystal field has split, with a split-off energy of 433 meV, though the levels' orbitals weren't examined.", "Without the coupling, the conduction edge isn't a threefold level that lies clear of the other bands, so it gets no split-off energy."]}, "run_times": {"this_property": ["r²SCAN single point, 2 runs (4 atoms): 4 s (500 k-points) and 5 s (108 k-points) on 4 vCPUs (AMD EPYC).", "r²SCAN single point with band energies, 2 runs (4 atoms, 108 k-points): 3 s (bands at 9 k-points) and 4 s (bands at 68 k-points) on 4 vCPUs (AMD EPYC).", "r²SCAN+SOC single point with band energies (4 atoms, 108 k-points, with a search for the band edges over many further k-points): 6 s on 16 vCPUs (AMD EPYC).", "Together these used 2.7 vCPU-minutes."]}}